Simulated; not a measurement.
{"formula": "GdOCl", "space_group": "P4/nmm", "property": "Bader charges", "method": {"name": "r²SCAN, with Bader's analysis of the density", "program": "our DFT code", "known_error": "In our tests on over 100 crystals, our DFT code's and VASP's mean charges of an element differed by 0.01 e in the median, and by about 0.3 e at most, in perchlorates, where our DFT code's match a calculation with all the electrons."}, "notes": ["A Bader charge is not an oxidation state: in a salt it's usually smaller, and in an alloy it also counts how the atoms share the space.", "Our own script averages the atoms' charges, and gives any maximum of the density on a bond between two like atoms of a non-metal or metalloid to those atoms.", "The remaining notes are on the crystal's structure and ground state.", "The gap in r²SCAN is typically 20 to 30% too narrow, by our tests.", "r²SCAN can choose the wrong magnetic order, or give one to a crystal that really has none."], "structure": {"origin_choice": 2, "cell": {"a": 3.935, "c": 6.759}, "sites": [["Gd", "2c", 0.25, 0.25, 0.1703], ["O", "2a", 0.75, 0.25, 0], ["Cl", "2c", 0.25, 0.25, 0.6303]], "relaxed_in": "r²SCAN", "starting_structure": "a calculated one from the Materials Project"}, "values": {"mean_charges_e": {"Gd": 2.14, "O": -1.35, "Cl": -0.79}, "mean_basin_volumes_Å3": {"Gd": 15.1, "O": 12.1, "Cl": 25.1}}, "ground_state": {"method": "r²SCAN", "program": "our DFT code", "energy_above_hull_meV_per_atom": 0, "magnetic_order": "antiferromagnetic"}, "run_times": {"this_property": ["Our DFT code, r²SCAN single point with Bader charges (12 atoms, 196 k-points, spin-polarised): 34 s on 4 vCPUs (AMD EPYC)."]}}